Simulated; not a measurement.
{"formula": "NiVO4", "space_group": "C2/m", "property": "magnetic moments under pressure", "method": {"name": "r²SCAN+U (U = 2.4 eV on Ni and 1 eV on V), from cells of slightly less and more volume with the shape and atoms relaxed, at 0 K", "program": "dft", "known_error": "In our tests of r²SCAN on three strongly magnetic metals, the net moment's fall with pressure was within 12% of the measured one in two of them, but three times too small in YFe₂, and in 29 crystals whose d ln m/d ln V was 1 or more, another meta-GGA found no magnetic order in half, and typically differed by a factor of two in the rest."}, "notes": ["The remaining notes are on the crystal's structure and ground state.", "r²SCAN+U can choose the wrong magnetic order, or give one to a crystal that really has none."], "caution": "Some of these results are doubtful; see the notes after them.", "structure": {"cell": {"a": 11.467, "b": 3.68, "c": 6.596, "beta": 106.65}, "sites": [["Ni", "4i", 0.2058, 0, 0.3141], ["V", "4i", 0.1039, 0, 0.7407], ["O", "4i", 0.0503, 0, 0.3488], ["O", "4i", 0.1393, 0, 0.9963], ["O", "4i", 0.2596, 0, 0.6488], ["O", "4i", 0.3675, 0, 0.3072]], "relaxed_in": "r²SCAN+U (U = 2.4 eV on Ni and 1 eV on V)", "starting_structure": "a calculated one from the Alexandria database"}, "values": {"log_moment_slope_with_log_volume": null, "hydrostatic_bulk_modulus_GPa": 117}, "ground_state": {"method": "r²SCAN+U", "program": "dft", "energy_above_hull_meV_per_atom": 125, "magnetic_order": "ferromagnetic", "kind_of_order_is_decided_in_this_method": false}, "notes_on_the_results": {"notes": ["With 2% less and more volume (steps of 0.02 in ln V), and the shape and atoms relaxed, in the same magnetic order, the pressure changes by +2.49 and −2.18 GPa, which is a bulk modulus of 117 GPa. Each 1% of volume changes a by 0.13%, b by 0.10% and c by 0.72%, and the angles too.", "The integral of the spin density's size, which is 0.25 μB per atom, changes by −0.60% when squeezed and by +1.74% when stretched. Those make no single slope, as where the spin state changes. The squeezed side alone gives a d ln m/d ln V of 0.30 and the stretched side 0.87, and neither counts as a result.", "The remaining notes are on the crystal's structure and ground state.", "The magnetic order is undecided, since the lowest states are too close to rank with confidence.", "The crystal comes out as a metal with its U, which suits insulators: a U favours moments, and an order of charges or orbitals that would open a gap can be missed."]}, "run_times": {"this_property": ["r²SCAN+U relaxation in a fixed cell, 9 runs (12 atoms, 800 k-points, spin-polarised): from 42 s (3 steps) to 88 s (6 steps) on 16 vCPUs (AMD EPYC), summing to 9.7 min."]}}